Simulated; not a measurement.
{"formula": "ScVO4", "space_group": "P2/c", "property": "orbital make-up of the electronic states", "method": {"name": "r²SCAN, with Löwdin's projections of the states", "program": "our DFT code", "known_error": "In our tests on 61 crystals, our DFT code and VASP agreed within 0.05 eV on a centre and 1 point on a share nine times in ten, but another choice of orbitals often changes a share by 10 to 60% of itself, and typically moves a centre by 0.1 eV, or by 0.3 for an early metal's d and 0.7 for a metal's p."}, "notes": ["Our DFT code projects the states on free atoms' orbitals, made orthogonal by Löwdin's method, and our own script averages over energy, so counts and shares are approximate.", "A shell's centre is the mean energy of the middle 80% of its filled states, over all its element's atoms, and its marks are the means around their 10% and 90% points. Its count includes its share of the bonds, so a formally empty shell has one too.", "What a shell has below the lowest energy that is counted, as in the 2s bands of N, O and F, is left out, so its count can be short.", "Energies are from the valence-band top, and states are counted down to −12 eV. A shell may have gaps between its marks, so its centre is a mean and needn't be a level. Weight in a distant band can pull a mark far out, and the centre too.", "The shares of the highest filled and the lowest empty state are means over any states that are degenerate with them. Those within 0.3 eV can differ, since a flatter band nearby can outweigh that state.", "The rest of the states lies in shells that aren't named, such as most elements' outer s, or in no orbital, as between the atoms. Most metals' empty p shells aren't projected on, so their neighbours' counts and shares take in part of that weight.", "The d shell of Sc is wide enough to take in part of the neighbours' states, so its weight in the filled states can be too high.", "The remaining notes are on the crystal's structure and ground state.", "In our tests on thirteen oxides of pentavalent V, the gap in r²SCAN was from 13% narrower than the measured one to 30% wider, and more often wider."], "values": {"filled_shells": {"Sc 3d": {"electrons_per_atom": 1.1, "centre_eV": -2.98, "lower_mark_eV": -4.8, "upper_mark_eV": -0.9}, "V 3d": {"electrons_per_atom": 2.8, "centre_eV": -3.66, "lower_mark_eV": -4.9, "upper_mark_eV": -1.6}, "O 2p": {"electrons_per_atom": 4.8, "centre_eV": -2.57, "lower_mark_eV": -4.7, "upper_mark_eV": -0.6}}, "shares_within_0.3_eV_of_the_valence_band_top_percent": {"O 2p": 93, "Sc 3d": 3, "V 3d": 3, "the rest": 2}, "shares_within_0.3_eV_of_the_conduction_band_bottom_percent": {"V 3d": 76, "O 2p": 15, "Sc 3d": 7, "the rest": 2}, "shares_of_the_highest_filled_state_percent": {"O 2p": 98, "Sc 3d": 1, "the rest": 1}, "shares_of_the_lowest_empty_state_percent": {"V 3d": 78, "O 2p": 12, "Sc 3d": 8, "the rest": 2}}, "structure": {"cell": {"a": 4.75, "b": 5.249, "c": 4.947, "beta": 96.97}, "sites": [["Sc", "2e", 0, 0.2473, 0.25], ["V", "2f", 0.5, 0.6972, 0.25], ["O", "4g", 0.2512, 0.0971, 0.5981], ["O", "4g", 0.2653, 0.4215, -0.0023]], "relaxed_in": "r²SCAN", "starting_structure": "a calculated one from the Open Quantum Materials Database"}, "ground_state": {"method": "r²SCAN", "program": "our DFT code", "energy_above_hull_meV_per_atom": 57, "magnetic_order": "none"}, "notes_on_the_results": {"notes": ["The remaining notes are on the crystal's structure and ground state.", "The crystal lies 57 meV per atom above another structure of this formula, a measured one (COD 4501809) in space group I4_1/amd."]}, "run_times": {"this_property": ["Our DFT code, r²SCAN single point with density of states (12 atoms, 150 k-points, 1,452-point k-mesh for the density of states): 18 s on 16 vCPUs (AMD EPYC)."]}}